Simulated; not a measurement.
{"formula": "C5H2S4", "space_group": "P2_12_12_1", "property": "relaxed structure and formation energy", "method": {"name": "r²SCAN+rVV10", "program": "dft", "known_error": "On molecular and organic crystals with hydrogen in our tests, none with a Hubbard U, it put 14 formation energies 0.1 eV per atom below their measured enthalpies, and made volumes 5% too small, on average. Its competing phases and elements may have used any of our builds. Put on one zero, their energies agreed within 0.13 meV per atom in nine of ten, but about one magnetic run in fifty ended in another state."}, "notes": ["The hull is built from a list of measured and predicted phases of these elements, in the same method. Most of those were relaxed by a learned potential and then loosely by DFT, which in a few left the potential's cell as it was.", "The cohesive energy is relative to free atoms, and not to free molecules.", "An organic compound can lie far above the hull and still keep, since its bonds change only over high barriers.", "The groups are judged by their atoms' distances, and leave out bonds to metals.", "A label such as C1 counts that element's sites, in the structure's order.", "The formation energy is relative to graphite, H₂ molecules and orthorhombic S₈."], "caution": "Some of these results are doubtful; see the notes after them.", "values": {"formation_energy_eV_per_atom": 0.189, "energy_above_hull_meV_per_atom": 247, "cohesive_energy_eV_per_atom": 4.86, "band_gap_eV": 1.84, "gap_is_direct": false, "least_direct_gap_eV": 2.2, "density_g_per_cm3": 1.89, "volume_Å3_per_atom": 15.23, "magnetic_order": "none", "covalent_groups_of_non_metals_per_formula_unit": {"C5H2S4": 1}, "dimensions_of_bonding": 0, "is_polar": false, "nearest_neighbours_Å": {"C–H": 1.08, "C–C": 1.37, "C–S": 1.64}, "neighbours": {"C1 and C3": "2 C at 1.37 to 1.43 Å (113° apart) and 1 S at 1.74 Å", "C2 and C4": "1 H at 1.08 Å, 1 C at 1.37 Å and 1 S at 1.71 Å (C–C–S 110°)", "C5": "3 S (1 at 1.64 and 2 at 1.74 Å)", "H1 and H2": "1 C at 1.08 Å", "S1, S2 and S3": "2 C at 1.71 to 1.74 Å (94 to 97° apart)", "S4": "1 C at 1.64 Å"}, "lowest_mixture_of_other_formulas": [{"formula": "C", "share_of_atoms": 0.409}, {"formula": "S", "share_of_atoms": 0.364}, {"formula": "CH4", "space_group": "I-43m", "share_of_atoms": 0.227, "formation_energy_eV_per_atom": -0.258, "structure_is_from": "the Materials Project"}], "energy_above_that_mixture_meV_per_atom": 247}, "measured": ["Measured at 294 K: a = 3.942 Å, b = 9.259 Å and c = 19.237 Å (Wen and Fang, Acta Crystallographica E, 2011; COD 2232145). The relaxed volume is 4.6% smaller. In the measured cell, the relaxed fractional coordinates put every atom but H within 0.09 Å of its measured place, and every H within 0.24 Å. A measured place of H is often rough, above all where it was found with X-rays, which hardly see H and put it too near the atom that it is bonded to.", "Measured: volume 15.96 Å³/atom (294 K, diffraction)."], "structure": {"cell": {"a": 3.861, "b": 9.185, "c": 18.895}, "sites": [["C", "4a", -0.0013, 0.0816, 0.0813], ["C", "4a", 0.0938, 0.4688, 0.4622], ["C", "4a", 0.1416, 0.0336, 0.147], ["C", "4a", 0.1511, 0.8852, 0.153], ["C", "4a", 0.1699, 0.3164, 0.1501], ["H", "4a", 0.2016, 0.4718, 0.5149], ["H", "4a", 0.2446, 0.8202, 0.1965], ["S", "4a", -0.0114, 0.8057, 0.0782], ["S", "4a", 0.0289, 0.7693, 0.4293], ["S", "4a", 0.223, 0.8296, 0.7042], ["S", "4a", 0.2473, 0.5141, 0.6721]], "relaxed_in": "r²SCAN+rVV10", "before_relaxation": {"source": "a measured one from the Crystallography Open Database", "space_group": "P2_12_12_1", "cell": {"a": 3.942, "b": 9.259, "c": 19.237}, "sites": [["C", "4a", 0.0144, 0.0805, 0.0818], ["C", "4a", 0.0743, 0.4688, 0.4606], ["C", "4a", 0.1522, 0.032, 0.1464], ["C", "4a", 0.161, 0.8861, 0.1518], ["C", "4a", 0.1774, 0.3127, 0.1502], ["H", "4a", 0.168, 0.47, 0.5057], ["H", "4a", 0.23, 0.838, 0.1886], ["S", "4a", 0.0046, 0.8068, 0.0783], ["S", "4a", 0.0129, 0.767, 0.4285], ["S", "4a", 0.2179, 0.8317, 0.7031], ["S", "4a", 0.2474, 0.5198, 0.6722]]}}, "notes_on_the_results": {"notes": ["DFT reaches this structure both by itself and after a learned potential has taken the relaxation's first steps. No distortion of lower symmetry was looked for, except any that an order of spins or orbitals brings, so the crystal may be unstable against one.", "The strongest bonds, judged by their lengths, form separate C₅H₂S₄ groups, and the shortest contact between those is H–S at 2.89 Å. Between atoms other than H it is S–S at 3.31 Å.", "No moments survive from a start with parallel spins.", "The band gap is indirect, from the zone-boundary point k = (0, 0, 0.5) to a point near k = (0.46, 0, 0). The least direct gap lies at a point near k = (0.12, 0, 0). Here k is in the reciprocal axes of the conventional cell.", "In our tests on crystals of molecules, so narrow a gap in r²SCAN+rVV10 was typically 25 to 40% narrower than HSE06's, which may itself be too narrow."]}, "run_times": {"relaxation_and_ground_state": ["The learned potential PET-MAD, first guess at the structure, which DFT may not use (44 atoms): 17 s on 4 vCPUs (Intel Xeon).", "r²SCAN+rVV10 single point, 2 runs (44 atoms, spin-polarised): 10 s (12 k-points) and 11 s (16 k-points) on 16 vCPUs (AMD EPYC).", "r²SCAN+rVV10 relaxation, 4 runs (44 atoms): from 13 s (15 k-points, 8 steps) to 34 s (64 k-points, 2 steps) on 16 vCPUs, summing to 98 s.", "r²SCAN+rVV10 single point with band energies, 3 runs (44 atoms, 16 k-points): from 8 s (bands at 7 k-points) to 21 s (bands at 42 k-points) on 16 vCPUs (AMD EPYC), summing to 43 s.", "Together these used 44 vCPU-minutes."]}}